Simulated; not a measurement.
{"formula": "CrSn(PO4)2", "space_group": "P2_1/m", "property": "surface energy and band edges", "of": {"face": "(0 1 1)", "termination": "half a plane of O, with Sn at 0.42 Å, half a plane of O at 1.20 Å and P at 1.38 Å beneath it as cut"}, "method": {"name": "r²SCAN+U (U = 1 eV on Cr) on a slab", "program": "dft"}, "notes": ["The cut isn't flat, but goes round some atoms.", "The cut breaks 7.0 Sn–O (2.01 to 2.08 Å) and 3.5 Cr–O (2.12 Å) bonds per nm², for the two new faces together.", "In the slab's middle, the orbitals that have a U started from the crystal's own filling. Near its faces they went on from a thinner slab's, which had started from that too. The free atoms were slightly shaken. The outer ions' other fillings weren't searched, and one may lie lower.", "The slab is bare and stoichiometric. A learned potential (PET-OMat) chose its cut and starting positions, from which r²SCAN+U relaxed it, with its middle held.", "The values leave out spin–orbit coupling.", "The remaining notes are on the crystal's structure and ground state.", "In our tests on oxides, the gap in r²SCAN with a U missed measured ones by 0.5 eV on average, and was about as often too wide as too narrow.", "r²SCAN+U can choose the wrong magnetic order, or give one to a crystal that really has none."], "caution": "Some of these results are doubtful; see the notes after them.", "structure": {"cell": {"a": 4.934, "b": 6.034, "c": 9.96, "beta": 91.54}, "sites": [["Cr", "2e", 0.0912, 0.25, 0.2181], ["Sn", "2e", 0.4387, 0.25, 0.7174], ["P", "2e", 0.6085, 0.25, 0.4087], ["P", "2e", 0.8823, 0.25, 0.904], ["O", "2e", 0.1834, 0.25, 0.8701], ["O", "2e", 0.3051, 0.25, 0.3895], ["O", "2e", 0.6856, 0.25, 0.5597], ["O", "2e", 0.8532, 0.25, 0.053], ["O", "4f", 0.2741, 0.5554, 0.1687], ["O", "4f", 0.2556, 0.5457, 0.6591]], "relaxed_in": "r²SCAN+U (U = 1 eV on Cr)", "starting_structure": "a calculated one from the Materials Project", "slab": {"atoms": 144, "thickness_A": 15.5, "surface_cell": {"a": 9.87, "b": 12.54, "gamma": 68.2}}}, "values": {"surface_energy_J_per_m2": null, "ionisation_energy_eV": null, "electron_affinity_eV": null}, "ground_state": {"method": "r²SCAN+U", "program": "dft", "energy_above_hull_meV_per_atom": 95, "magnetic_order": "antiferromagnetic"}, "notes_on_the_results": {"notes": ["The slab, or the cell that it's set against, may not have kept the crystal's state of spins and orbitals, since the slab has under a quarter of that cell's gap. So its figures are unreliable, and none is given as a value."], "on_the_method": {"known_error": "None applies, since it gives no value."}}, "run_times": {"this_property": ["The learned potential PET-OMat, first guess at the structure, which DFT may not use (48 atoms): 18 s on 4 vCPUs (AMD EPYC).", "The learned potential PET-OMat, screening and relaxations of candidate slabs, 5 runs: from 8 s (at most 96 atoms) to 18 min (at most 200 atoms, 9 faces) on 16 vCPUs (AMD EPYC), summing to 38 min.", "r²SCAN+U relaxation in a fixed cell, 8 runs (spin-polarised): from 1.8 min (48 atoms, 63 k-points, 6 steps) to 25 min (144 atoms, 4 k-points, cell with vacuum, 14 steps) on 16 vCPUs, summing to 65 min.", "r²SCAN+U single point, 9 runs (spin-polarised): from 33 s (48 atoms, 72 k-points) to 11 min (144 atoms, 9 k-points, cell with vacuum) on 16 vCPUs, summing to 26 min.", "r²SCAN+U single point with band energies, 4 runs (spin-polarised): from 27 s (48 atoms, 45 k-points, bands at 1 k-point) to 13 min (144 atoms, 9 k-points, bands at 14 k-points, cell with vacuum) on 16 vCPUs, summing to 21 min.", "HSE06 single point with band energies (48 atoms, 18 k-points, bands at 2 k-points, spin-polarised): 1.8 min on 32 vCPUs (Intel Xeon).", "HSE06 single point (96 atoms, 4 k-points, spin-polarised, cell with vacuum): 1.9 h on 32 vCPUs (AMD EPYC).", "Together these used 101 vCPU-hours.", "These runs were for 3 cuts of its faces together."]}}